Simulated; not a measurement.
{"formula": "SrMgN", "space_group": "Cmcm", "property": "relaxed structure and formation energy", "method": {"name": "r²SCAN+rVV10", "program": "dft", "known_error": "On layered crystals in our tests, it missed measured formation enthalpies by 0.08 eV per atom and volumes by 1.9% on average. Its competing phases and elements may have used any of our builds. Put on one zero, their energies agreed within 0.13 meV per atom in nine of ten, but about one magnetic run in fifty ended in another state."}, "notes": ["A learned potential took the relaxation's first steps, and DFT finished it. No distortion of lower symmetry was looked for, except any that an order of spins or orbitals brings, so the crystal may be unstable against one.", "The hull is built from a list of measured and predicted phases of these elements, in the same method. Most of those were relaxed by a learned potential and then loosely by DFT, which in a few left the potential's cell as it was.", "The states at the Fermi level are averaged over about 0.1 eV.", "The formation energy is relative to fcc Sr (ferromagnetic in r²SCAN+rVV10, unlike the real metal; the moments lower that metal by about 8 meV per Sr atom), hcp Mg and N₂ molecules.", "Our list of phases has no other structure of this formula, so none was compared."], "caution": "Some of these results are doubtful; see the notes after them.", "values": {"formation_energy_eV_per_atom": -0.754, "energy_above_hull_meV_per_atom": 22, "cohesive_energy_eV_per_atom": 3.61, "band_gap_eV": 0.0, "states_at_fermi_level_per_eV_per_atom": 0.29, "unenhanced_sommerfeld_coefficient_mJ_per_K2_per_mol_of_atoms": 0.69, "density_g_per_cm3": 3.12, "volume_Å3_per_atom": 22.33, "magnetic_order": "none", "dimensions_of_bonding": 2, "is_polar": false, "nearest_neighbours_Å": {"Mg–N": 2.14, "Sr–N": 2.52}, "neighbours": {"Sr": "2 N at 2.52 Å (89° apart)", "Mg": "4 N (2 at 2.14 and 2 at 2.19 Å) [MgN₄, with angles of 100, 107 and 146°]", "N": "4 Mg (2 at 2.14 and 2 at 2.19 Å) and 2 Sr at 2.52 Å"}, "shortest_distances_of_other_pairs_Å": {"Mg–Mg": 2.79, "Sr–Mg": 3.1, "Sr–Sr": 3.53}, "lowest_mixture_of_other_formulas": [{"formula": "Mg3N2", "space_group": "Ia-3", "share_of_atoms": 0.455, "formation_energy_eV_per_atom": -0.961, "structure_is_from": "the Materials Project"}, {"formula": "Sr2N", "space_group": "R-3m", "share_of_atoms": 0.455, "formation_energy_eV_per_atom": -0.724, "structure_is_from": "the Materials Project"}, {"formula": "SrMg2", "space_group": "P6_3/mmc", "share_of_atoms": 0.091, "formation_energy_eV_per_atom": -0.115, "structure_is_from": "the Materials Project"}], "energy_above_that_mixture_meV_per_atom": 22}, "structure": {"cell": {"a": 3.532, "b": 18.542, "c": 4.091}, "sites": [["Sr", "4c", 0, 0.1011, 0.25], ["Mg", "4c", 0, 0.2682, 0.25], ["N", "4c", 0, 0.6982, 0.25]], "relaxed_in": "r²SCAN+rVV10", "before_relaxation": {"source": "a calculated one from the Alexandria database", "space_group": "Cmcm", "cell": {"a": 3.57, "b": 18.657, "c": 4.131}, "sites": [["Sr", "4c", 0, 0.1014, 0.25], ["Mg", "4c", 0, 0.2688, 0.25], ["N", "4c", 0, 0.6976, 0.25]]}}, "notes_on_the_results": {"notes": ["In a separate calculation of its elastic constants at 0 K, a strain lowered the structure's energy, so it came out mechanically unstable. These values are for it undistorted.", "Through its 4 N, Mg shares edges with 4 Mg, and corners with 4 Mg (Mg–N–Mg 107 to 146°). That count leaves out Sr.", "The strongest bonds, judged by their lengths, form layers, and the shortest contact between those is Sr–Sr at 4.27 Å.", "The relaxed crystal is itself among the listed phases, one from Alexandria.", "The relaxation ended with a net 0.08 μB in its cell of 6 atoms, which counts as only a trace, so the final run had no spin.", "The Sr–Sr contact of 4.27 Å isn't counted as a bond, but is at most 5% longer than the bonds in Sr metal, so the crystal's bonding may well be three-dimensional after all."]}, "run_times": {"relaxation_and_ground_state": ["The learned potential PET-MAD, first guess at the structure, which DFT may not use (6 atoms): 10 s on 4 vCPUs (Intel Xeon).", "r²SCAN+rVV10 single point, 4 runs (6 atoms): from 8 s (80 k-points, spin-polarised) to 18 s (240 k-points, spin-polarised, light settings) on 4 vCPUs (AMD EPYC), summing to 49 s.", "r²SCAN+rVV10 relaxation (6 atoms, 384 k-points, spin-polarised, 6 steps): 17 s on 16 vCPUs (AMD EPYC).", "r²SCAN+rVV10 single point with band energies (6 atoms, 384 k-points, bands at 292 k-points): 7 s on 16 vCPUs (AMD EPYC).", "Together these used 10 vCPU-minutes."]}}